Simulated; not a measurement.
{"formula": "Cu2ZnGeSe4", "space_group": "I-4", "property": "the gap in a hybrid whose exact exchange follows the crystal's screening at every distance", "method": {"name": "a range-separated dielectric-dependent hybrid, starting from the crystal as relaxed in r²SCAN", "program": "dft", "run_in": "DD-RSH-CAM with spin–orbit coupling", "in_general": "DD-RSH-CAM (Chen et al., 2018, Phys. Rev. Materials 2, 073803) has full exact exchange at short range, and at long range a share 1/ε∞, by r²SCAN. Elements beyond Ni bring spin–orbit coupling, except beside some lanthanides. Zero-point motion is omitted. On 37 semiconductors without O or Cu, at measured cells, its mean error was 0.16 eV, and plain HSE06's 0.22. Many oxides' gaps are 0.5 to 1 eV too wide. The DFT code gives the permittivity, the screening and the levels. Our own scripts fit the range, and find the band edges, taking levels between the k-mesh's points from a like hybrid of shorter range.", "caveats": ["In our tests DD-RSH-CAM gives Cu₂O its measured gap, but makes those of CuCl, CuBr and CuI 0.5 to 0.8 eV too wide."]}, "notes": ["The DFT code calculated the crystal as relaxed in r²SCAN, with no atom moved, and made its orbitals self-consistent in the dielectric-dependent hybrid DD-RSH-CAM. Here its share of exact exchange falls from 100% at short range to 8.5% at long range, and the rest is PBE's. The share is half way down when two electrons are 0.39 Å apart.", "In our tests DD-RSH-CAM gives Cu₂O its measured gap, but makes those of CuCl, CuBr and CuI 0.5 to 0.8 eV too wide."], "values": {"band_gap_by_DD-RSH-CAM_in_eV": 1.34, "excess_of_the_least_direct_gap_over_the_band_gap_by_DD-RSH-CAM_in_eV": 0, "electronic_permittivity_by_r²SCAN": 11.82, "inverse_range_of_the_screening_in_Å⁻¹": 1.21}, "structure": {"cell": {"a": 5.599, "c": 11.109}, "sites": [["Cu", "2a", 0, 0, 0], ["Cu", "2c", 0, 0.5, 0.25], ["Zn", "2b", 0, 0, 0.5], ["Ge", "2d", 0, 0.5, 0.75], ["Se", "8g", 0.2462, 0.2452, 0.1256]], "relaxed_in": "r²SCAN", "starting_structure": "a calculated one from the Open Quantum Materials Database"}, "notes_on_the_results": {"notes": ["The share at long range is the inverse of the electronic permittivity, which by perturbation theory in r²SCAN is 11.8, the mean of the principal values 11.7, 11.7 and 12.0.", "The inverse range, μ = 1.21 Å⁻¹, is fitted to the screening, as calculated at 710 wavevectors in the random-phase approximation on r²SCAN's bands.", "Band gap in DD-RSH-CAM, with spin–orbit coupling: 1.34 eV, direct, at Γ. Without the coupling the band gap is 1.42 eV."]}, "run_times": {"this_calculation": ["r²SCAN DFPT permittivity and Born charges with their ground state (8 atoms, 245 k-points, further k-points of its own for the field's response): 51 s on 16 vCPUs (AMD EPYC).", "RPA@r²SCAN dielectric matrix at one q-point with its ground state (8 atoms, 4 k-points, 726 empty bands, 150 eV screening cutoff): 14 s on 16 vCPUs (AMD EPYC).", "DD-RSH-CAM single point (8 atoms, 5×5×5 k-mesh): 1.8 min on 16 vCPUs (AMD EPYC).", "DD-RSH-CAM's screened stand-in single point with band energies (8 atoms, 5×5×5 k-mesh, bands at 1 k-point): 57 s on 16 vCPUs (AMD EPYC).", "r²SCAN+SOC single point with band energies (8 atoms, 75 k-points, with a search for the band edges over many further k-points): 12 s on 16 vCPUs (AMD EPYC).", "DD-RSH-CAM+SOC single point (8 atoms, 5×5×5 k-mesh): 7.7 min on 16 vCPUs (AMD EPYC).", "Together these used 3.1 vCPU-hours."]}}